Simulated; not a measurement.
{"formula": "Np2AmO6", "space_group": "P-3m1", "property": "Bader charges", "method": {"name": "r²SCAN+U (U = 1 eV on Np), with Bader's analysis of the density", "program": "our DFT code", "known_error": "In our tests on over 100 crystals, our DFT code's and VASP's mean charges of an element differed by 0.01 e in the median, and by about 0.3 e at most, in perchlorates, where our DFT code's match a calculation with all the electrons."}, "notes": ["Sites are numbered by element in the order of the structure's list, and are given only where an element's atoms differ by 0.05 e or more.", "A Bader charge is not an oxidation state: in a salt it's usually smaller, and in an alloy it also counts how the atoms share the space.", "Our own script averages the atoms' charges, and gives any maximum of the density on a bond between two like atoms of a non-metal or metalloid to those atoms.", "Electrons between the atoms, as in an electride, count as an atom's unless the density has a maximum there.", "The values leave out spin–orbit coupling.", "The remaining notes are on the crystal's structure and ground state.", "Nearly all the compounds of Am from which the hull is built are copies of like elements' compounds, so a missing competing phase is likelier than usual.", "A partly filled 5f shell has several states in r²SCAN, and a calculation can end in one that is up to 0.1 eV per atom above the lowest, with another gap and another ranking of the magnetic orders. In our tests against measurement, r²SCAN bound trivalent americium too weakly, by about 0.8 eV for each Am atom, and tetravalent by 0.4. So it can make americium divalent where it really isn't.", "The ground state's moments on neptunium and americium are the spins alone, without the orbital moments that spin–orbit coupling brings. The real moments on neptunium and americium, and their order, may be quite different, or they may vanish.", "r²SCAN+U can choose the wrong magnetic order, or give one to a crystal that really has none."], "caution": "The crystal's structure or ground state is in some doubt; see the notes after the results.", "values": {"mean_charges_e": {"Np": 2.59, "Am": 2.32, "O": -1.25}, "charges_of_unlike_sites_e": {"O1": -1.26, "O2": -1.21, "O3": -1.27}, "mean_basin_volumes_Å3": {"Np": 15.4, "Am": 15.4, "O": 12.2}}, "structure": {"cell": {"a": 3.8, "c": 9.54}, "sites": [["Np", "2d", "1/3", "2/3", 0.3319], ["Am", "1a", 0, 0, 0], ["O", "2c", 0, 0, 0.2524], ["O", "2d", "1/3", "2/3", 0.0851], ["O", "2d", "1/3", "2/3", 0.5832]], "relaxed_in": "r²SCAN+U (U = 1 eV on Np)", "starting_structure": "a guess, made by putting other elements into another crystal's structure, with its cell estimated from like compounds, by learned potentials and a fit to DFT's volumes"}, "ground_state": {"method": "r²SCAN+U", "program": "our DFT code", "energy_above_hull_meV_per_atom": 6, "magnetic_order": "ferromagnetic", "kind_of_order_is_decided_in_this_method": false}, "notes_on_the_results": {"notes": ["The remaining notes are on the crystal's structure and ground state.", "The magnetic order is undecided, since the lowest states are too close to rank with confidence.", "r²SCAN puts the filled 5f levels of americium too high and the empty ones too low, which can close a gap, and then makes its magnetic order unreliable. Such salts are usually insulators, so the real crystal may well have a gap."]}, "run_times": {"this_property": ["Our DFT code, r²SCAN+U single point with Bader charges (9 atoms, 900 k-points, spin-polarised): 34 s on 16 vCPUs (AMD EPYC)."]}}